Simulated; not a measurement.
{"what": "One Ar atom of 25 eV hits aminated monoclinic HfO₂(001), with 3.8 bridging NH₂ and 3.8 bridging OH per nm², along the normal, as an ion from a plasma would", "aimed_at": "point 1 of an evenly scattered sequence", "series": "Other records change one of the energy, the projectile, the angle, the aim and the surface.", "method": "Born–Oppenheimer dynamics on r²SCAN forces from plane-wave PAW DFT in VASP, at a cutoff of 400 eV, with the PAW files H_GW, N_GW_new, O_GW_new, Hf_sv_GW and Ar_GW, the Γ point, Gaussian smearing of 0.08 eV and no dipole correction. Our script moved the atoms by velocity Verlet, with a varying time step. The slab was relaxed in r²SCAN, to forces of 0.03 eV/Å, and starts at rest, with no thermal or zero-point motion. The Ar arrives as a neutral atom with 25 eV far from the surface, and stands for an ion that has been neutralised on its way in. The atoms at the slab's back are on weak springs, with friction and a mass of at least 16 daltons, so that they take up the shock as a deep solid would. Atoms over 5.8 Å to the side of the first contact have a weaker friction, which takes up what would have spread sideways, unless the projectile has touched them or they're off their sites. Spin-polarised states are tried as atoms come loose. They're also tried every 70 steps while a bond is broken. From 87 fs on, up to 32 more trials come every four steps while a recoil of B, C, N, O, S, Se, Mo or W that has been torn from its bonds has no moment, or has come back with a high spin (when a lower one is tried), and up to 20 of them every ten steps while a bond is broken and there's no spin. A torn recoil counts as loose. If a trial's state is lower, and the atom or group that gains the moment is loose, that gets the difference back as motion, having been pulled back by too high a state. Otherwise the difference is lost. Whatever comes clear of the slab is taken out of the cell, and its energy is corrected for the rest of its way by calculating it and the slab apart. The run ends 60 fs after the last atom had 1 eV or was on its way out, or at a limit of time or steps. It goes on for up to 510 fs after the hardest collision while a halogen, or a projectile heavier than He, is driven in and most of the energy is potential, since it may then rebound. If a bond has changed, an atom other than H is over 2 Å from its place, or the slab has gained or lost an atom, it's then relaxed with its back held, which is a sudden quench.", "surface": "The slab was cut from the bulk crystal, with 4 trilayers, of which the lowest is held. NH₃ was split on it, at places that were sought with the learned potential PET-MAD and ranked in r²SCAN+rVV10. Its back has the same ending, which is held too. For this impact it was repeated sideways, to 2 times the area. The cell is Hf₆₄N₁₆O₁₂₈H₄₈, over 211 Å², and 12.4 Å thick. Here only 72 atoms count as its back, and the rest are free.", "known_errors": "This is one trajectory, and no yield or mean. The first collision changes smoothly with the aim and the energy, but what leaves and what damage stays can change wholly with a shift of a few tenths of an Å, as a real surface's vibrations would bring. The surface is undamaged, where one under a plasma is soon disordered. The electrons stay in their ground state, so an ion's neutralisation energy and any heating of the electrons are left out. Along the part of its path that lies no more than 1 Å outside the slab, Lindhard and Scharff's formula puts the projectile's loss to them at 0.6 eV (2% of its energy), which is only a rough guide for so slow an atom, and ignores the slab's gap, which should lessen it. The usual cells' sizes and frictions were tested with the learned potential NEP89 and a ZBL repulsion, on 780 impacts of Ar at 25 to 75 eV on 13 surfaces, against cells of about 800 to 1,500 atoms, which for the amorphous ones were wider but no deeper. The projectile's fate was the same in 97%, and the energy that it kept differed by a mean 0.4% of the impact's. Where either cell lost an atom off its top, both lost as many in about 70%. The counts of broken bonds differed by 28% of their mean. This sort of impact hasn't been checked against measurements.", "depths": "Depths count down from the host's top, which is the highest atom of its own elements in the slab at rest, outside any loose molecule, and are negative above that. Bonds are judged by distance.", "first_atoms_near_the_line_of_flight_in_r²SCAN": [{"atom": "H", "depth_Å": -1.24, "off_the_line_by_Å": 0.56, "bonded_to": "1 N", "its_shortest_bond_Å": 1.02, "Bader_charge_e": 0.47}, {"atom": "H", "depth_Å": -0.74, "off_the_line_by_Å": 1.0, "bonded_to": "1 N", "its_shortest_bond_Å": 1.02, "Bader_charge_e": 0.47}, {"atom": "N", "depth_Å": -0.42, "off_the_line_by_Å": 0.2, "bonded_to": "2 Hf and 2 H", "its_shortest_bond_Å": 1.02, "Bader_charge_e": -1.54}, {"atom": "Hf", "depth_Å": 1.15, "off_the_line_by_Å": 1.48, "bonded_to": "1 N and 6 O", "its_shortest_bond_Å": 2.02, "Bader_charge_e": 2.63}], "outcome_in_r²SCAN": "The Ar is reflected, and keeps 1.19 eV (4.7% of its energy). Nothing else leaves within 230 fs. Once relaxed, atoms of the slab that have moved by over 1 Å: 1 N, 2 O and 2 H (the deepest began 4.8 Å beneath the host's top), of which 1 took a like atom's place. The furthest move is 4.97 Å. Bonds between its remaining atoms that are broken: 5 Hf–O and 1 N–H. New ones: 2 Hf–O, 2 Hf–N and 1 O–H (1.01 to 2.80 Å).", "the_trajectory_in_r²SCAN": {"fs": 230, "steps": 268, "the_projectile's_greatest_depth_Å": -1.0, "its_closest_approaches_Å": {"H": 1.46, "Hf": 2.64, "N": 1.8, "O": 2.4}, "what_came_clear": [{"what": "Ar", "through": "the top", "clear_after_fs": 161, "kinetic_energy_far_away_eV": 1.19, "degrees_from_the_normal": 8, "turned_by_degrees": 172, "cost_of_the_rest_of_its_way_when_taken_out_eV": 0.02}], "greatest_kinetic_energy_of_one_of_the_slab's_atoms_eV": {"O": {"in_the_trajectory": 4.66, "from_a_head-on_collision_of_two_free_atoms": 20.42}, "Hf": {"in_the_trajectory": 1.35, "from_a_head-on_collision_of_two_free_atoms": 14.94}, "H": {"in_the_trajectory": 1.37, "from_a_head-on_collision_of_two_free_atoms": 2.4}, "N": {"in_the_trajectory": 6.48, "from_a_head-on_collision_of_two_free_atoms": 19.22}}, "where_the_energy_is_at_the_end_eV": {"the_motion_of_all_that_left": 1.19, "the_motion_of_all_that_stayed": 6.9, "potential_energy": 12.97, "taken_up_by_friction": 4.37, "lost_by_the_total's_error": -0.42}, "some_steps": {"columns": ["fs", "the projectile's depth, Å", "its kinetic energy, eV", "its nearest atom, Å", "the slab's kinetic energy, eV", "the potential energy, eV"], "rows": [[1.2, -4.16, 25.01, "H 2.97", 0.0, -0.01], [7.1, -3.51, 24.93, "H 2.35", 0.0, 0.08], [13.0, -2.87, 23.9, "H 1.80", 0.06, 1.05], [19.0, -2.25, 18.46, "H 1.64", 1.44, 5.11], [23.2, -1.9, 12.06, "H 1.68", 4.45, 8.51], [27.1, -1.63, 7.16, "H 1.86", 7.59, 10.25], [44.7, -1.03, 0.56, "H 1.48", 9.5, 14.96], [84.9, -1.38, 0.8, "H 2.64", 7.99, 15.74], [112.5, -1.97, 1.15, "H 2.83", 8.24, 14.28], [138.3, -2.59, 1.22, "H 3.41", 6.64, 15.07], [179.0, null, null, null, 7.41, 13.34], [219.1, null, null, null, 7.09, 12.96]]}}, "the_hardest_collision": {"about": "The step with the greatest force on the projectile, before anything had left. Its potential energy counts from the slab at rest and the projectile far away, and is a single point in each method on r²SCAN's structures.", "fs": 23.2, "depth_Å": -1.9, "nearest_atom": "H", "distance_Å": 1.68, "r²SCAN_force_eV_per_Å": 20.1, "the_projectile's_kinetic_energy_eV": 12.06, "potential_energy_eV": {"r²SCAN": 8.51, "r²SCAN+rVV10": 8.37, "PBEsol": 7.85, "RPBE": 8.81, "HSE06": 8.45}, "the_methods'_spread": "0.96 eV, which is 4% of the impact's energy", "potential_energy_in_tests_eV": {"r²SCAN with a cutoff of 600 eV": 8.48}}, "afterwards": {"about": "The slab was relaxed in r²SCAN to forces of 0.04 eV/Å, which can leave a few tenths of an eV of strain. The lasting energy is that of this slab, and of each atom or group that was taken out, relaxed and at rest, over the untouched slab's and the free projectile's. The other methods' are single points on r²SCAN's structures.", "lasting_energy_eV (negative is downhill)": {"r²SCAN": 5.96, "r²SCAN+rVV10": 5.93, "PBEsol": 5.74, "RPBE": 6.07}, "methods_on_its_sign": "they agree", "starting_places_with_no_like_atom_within_1_Å": "1 N, 1 O and 2 H", "the_furthest_moves_of_over_1_Å": ["H from 0.83 -0.56 0.74 to 1.70 1.36 -3.77", "H from -0.36 0.43 1.24 to 1.11 -0.48 -1.13", "N from 0.15 0.13 0.42 to 0.49 0.10 -1.73", "O from 0.36 0.25 -2.25 to 1.06 0.72 -4.22", "O from 0.80 0.15 -4.83 to 1.34 -1.27 -5.35"]}, "starting_structure": {"about": "36 atoms at and beneath the first contact, relaxed in r²SCAN. All places are in Cartesian Å, with x and y from the aim, and z from the host's top. The line of flight crosses x = y = 0 at z = 3.23.", "cell": [[10.179, 10.368, 0.0], [-10.179, 10.368, 0.0], [0.0, 0.0, 26.4]], "r²SCAN_gap_on_these_k-points_eV": 4.16, "atoms": ["H -0.36 0.43 1.24", "H 4.73 0.43 1.24", "H -0.36 -4.75 1.24", "H 0.83 -0.56 0.74", "H -4.26 -0.56 0.74", "H 0.83 4.62 0.74", "N 0.15 0.13 0.42", "N -4.94 0.13 0.42", "N 0.15 -5.05 0.42", "O -0.52 -2.47 0.00", "O -0.52 2.71 0.00", "H -1.68 1.48 -0.14", "H 3.41 1.48 -0.14", "H -1.68 -3.70 -0.14", "H 3.41 -3.70 -0.14", "O -2.31 0.75 -0.44", "O 2.78 0.75 -0.44", "O -2.31 -4.43 -0.44", "Hf 0.92 1.71 -0.91", "Hf 0.92 -3.48 -0.91", "Hf -4.17 1.71 -0.91", "Hf -1.15 -0.93 -1.15", "Hf 3.94 -0.93 -1.15", "Hf -1.15 4.25 -1.15", "O 2.13 -1.87 -1.39", "O -2.96 -1.87 -1.39", "O 2.13 3.31 -1.39", "O -2.96 3.31 -1.39", "O 0.36 0.25 -2.25", "O -0.12 -2.41 -2.54", "O -0.12 2.78 -2.54", "O -1.93 -0.22 -3.12", "O 3.16 -0.22 -3.12", "Hf 1.46 -1.29 -3.43", "Hf -0.77 1.26 -3.89", "O 0.80 0.15 -4.83"]}, "run_times": ["r²SCAN relaxation in VASP, 2 runs (256 atoms): 2,099 to 3,732 s each on 32 vCPUs (AMD EPYC).", "single points of a free atom or molecule in VASP, in several spin states (r²SCAN), 2 runs (1 atoms): 32 to 34 s each on 16 vCPUs (AMD EPYC, Intel Xeon).", "a leg of a r²SCAN trajectory in VASP, 11 runs (257 atoms): 1,555 to 8,456 s each on 32 vCPUs (AMD EPYC, Intel Xeon).", "r²SCAN relaxation in VASP, after an impact (256 atoms): 7,445 s on 32 vCPUs (AMD EPYC).", "single points in VASP (r²SCAN, r²SCAN+rVV10, PBEsol, RPBE), 3 runs (256 to 257 atoms): 836 to 1,590 s each on 32 vCPUs (AMD EPYC).", "single points of a free atom or molecule in VASP, in several spin states (r²SCAN, r²SCAN+rVV10, PBEsol, RPBE) (1 atoms): 54 s on 16 vCPUs (AMD EPYC).", "r²SCAN single point in VASP, with Bader's charges by critic2 (256 atoms): 611 s on 32 vCPUs (Intel Xeon).", "single points in VASP (r²SCAN, HSE06), 2 runs (256 to 257 atoms): 7,704 to 9,295 s each on 32 vCPUs (AMD EPYC, Intel Xeon).", "single points of a free atom or molecule in VASP, in several spin states (r²SCAN, HSE06) (1 atoms): 52 s on 16 vCPUs (AMD EPYC).", "single point in VASP (r²SCAN), 2 runs (256 to 257 atoms): 819 to 980 s each on 32 vCPUs (AMD EPYC, Intel Xeon)."]}